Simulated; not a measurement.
{"material": "amorphous Hf₅₄Mg₃₄Si₁₂ oxide", "family": "amorphous high-κ oxides", "design": {"base": "Hf", "second": "Si", "second_percent": 12, "third": "Mg", "third_percent": 34, "fourth": null, "fourth_percent": 0, "nitrogen": 0}, "nominal_atomic_percent": {"Hf": 20.3, "Mg": 12.78, "O": 62.41, "Si": 4.51}, "method": "One cell of this glass, which learned potentials quenched from the melt and DFT then relaxed. One cell's values scatter about the glass's. Springs kept the hot anions from pairing. So fast a quench leaves more disorder than a real glass has, and the composition may really crystallise or unmix. VASP then calculated the cells in r²SCAN+rVV10 at one k-point, without spin. A cell counts as relaxed if no force is over 0.15 eV/Å. A learned potential proposes how the ions follow a strain or a field, and directions in which it slides are pinned. That can leave one cell's modulus a fifth too high. The moduli are Voigt's averages, an upper bound. Neighbours are counted within 1.32 times the cation's usual distance to its three nearest anions, and their means are over the cations. The mean bond length averages each kind of bond's median. The formation energy is from the elements' crystals and molecules, whose runs had their own cutoff and k-meshes, with no correction. The electrons' responses are plain r²SCAN's. The spectrum is of independent electrons on a finer mesh, with the empty bands raised by HSE06's shift. Tauc's line is fitted where α is 30,000 to 200,000 per cm, and no gap is given where it ends well below the cells' lowest transitions. The index is at 633 nm, from ε∞ in a finite field, with that spectrum's dispersion.", "check_against_measurements": {"summary": "Against measurements on dense films and bulk glasses of oxides and oxynitrides, this method's mean error, and its root-mean-square error in a change, were: density 1% low and 5% (45 cases); Young's modulus 18% low and 21% (29 cases); index 1% high and 3% (34 cases); dielectric constant κ 3% low and 37% (76 cases); Tauc gap 13% low and 23% (31 cases, and 1 with no value). Over amorphous materials of all sorts, they were 1% high and 2% for 50 bond lengths, and 1% high and 13% for 53 coordination numbers. No formation energy or thermal conductivity was compared.", "properties": {"density": {"bar": "met", "least_change_taken_as_resolved": "12%"}, "Young's modulus": {"bar": "missed, with an error in a change of 21% (23% among films), against a bar of 11% and 64% for predicting no change", "least_change_taken_as_resolved": "26%"}, "refractive index": {"bar": "missed, with an error in a change of 4.1% among films, against a bar of 3.5% and 19% for predicting no change", "least_change_taken_as_resolved": "7%"}, "dielectric constant κ": {"bar": "missed, with an error in a change of 37% (45% among films), against a bar of 15% and 90% for predicting no change", "least_change_taken_as_resolved": "57%"}, "Tauc gap": {"bar": "missed, with an error in a change of 23%, against a bar of 9% and 39% for predicting no change", "least_change_taken_as_resolved": "26%"}, "mean bond length": {"bar": "missed, with an error in a change of 2.7% among films, against a bar of 2% and 22% for predicting no change", "least_change_taken_as_resolved": "4%"}, "mean coordination number": {"bar": "missed, with an error in a change of 13% (15% among films), against a bar of 10% and 69% for predicting no change", "least_change_taken_as_resolved": "17%"}}}, "atoms_in_the_cell": {"Hf": 21, "Mg": 13, "O": 63, "Si": 4}, "density_g_per_cm3": 7.102, "youngs_modulus_gpa": 145.796, "mean_coordination": 5.632, "mean_bond_length_angstrom": 2.036, "formation_energy_ev_per_atom": -3.463, "static_dielectric_constant": 12.838, "refractive_index": 1.915, "tauc_gap_ev": 5.879, "bulk_modulus_gpa": 120.092, "shear_modulus_gpa": 56.176, "electronic_dielectric_constant": 3.578, "hse06_gap_between_levels_at_gamma_ev": 5.438, "failures": [], "structure_from_the_learned_potential": {"cubic_cell_side_angstrom": 10.673, "positions_angstrom": {"Hf": [[2.659, 9.362, 6.141], [5.6, 9.863, 0.087], [8.788, 0.403, 9.696], [1.353, 3.083, 2.569], [8.675, 6.072, 5.579], [10.486, 8.681, 4.589], [5.152, 9.746, 3.391], [4.162, 4.198, 6.819], [9.213, 3.147, 4.142], [4.06, 7.213, 1.477], [1.922, 10.214, 2.461], [0.358, 4.747, 7.433], [9.778, 6.075, 2.621], [0.276, 8.064, 8.204], [7.361, 0.053, 5.557], [3.484, 7.265, 8.73], [10.237, 8.702, 0.688], [0.991, 5.694, 10.569], [5.153, 7.254, 5.746], [7.679, 2.433, 7.504], [8.511, 3.564, 10.43]], "Mg": [[2.224, 6.043, 4.71], [6.586, 1.972, 2.487], [5.115, 2.115, 8.994], [8.858, 10.642, 2.788], [4.065, 1.786, 1.058], [7.291, 7.94, 2.843], [10.301, 1.034, 6.172], [4.241, 4.788, 3.292], [8.288, 6.561, 10.415], [6.661, 5.434, 8.238], [1.852, 2.977, 5.381], [0.938, 2.504, 10.336], [2.595, 10.171, 9.827]], "O": [[9.188, 1.005, 7.819], [7.479, 9.021, 6.684], [6.784, 5.136, 10.206], [3.848, 2.61, 5.44], [1.645, 3.979, 0.838], [9.708, 4.285, 5.923], [3.559, 9.139, 2.185], [4.57, 5.73, 8.06], [5.561, 0.466, 1.684], [0.414, 2.105, 4.298], [0.305, 6.621, 4.342], [4.544, 9.405, 5.352], [8.294, 4.987, 3.863], [2.246, 8.904, 8.297], [8.49, 4.128, 8.466], [0.847, 2.513, 7.06], [5.243, 8.245, 7.745], [5.879, 8.418, 1.495], [9.994, 6.592, 7.096], [9.356, 10.374, 4.97], [3.452, 0.614, 3.657], [8.438, 1.827, 2.927], [1.61, 1.1, 9.224], [2.399, 4.089, 3.793], [0.439, 4.126, 9.293], [10.198, 7.15, 9.921], [7.284, 1.906, 9.545], [2.955, 6.412, 10.601], [8.75, 7.55, 4.165], [8.324, 1.99, 5.613], [7.456, 7.267, 8.804], [5.84, 1.054, 4.347], [2.075, 4.718, 6.385], [6.881, 6.19, 6.34], [5.187, 5.417, 1.624], [7.198, 9.811, 3.611], [0.463, 9.071, 6.454], [3.345, 2.712, 8.076], [4.161, 8.557, 10.217], [9.474, 5.088, 0.618], [4.709, 2.822, 2.896], [8.639, 7.42, 1.514], [2.062, 1.413, 1.556], [9.738, 1.977, 10.631], [10.122, 9.538, 9.365], [4.787, 3.285, 10.645], [4.541, 5.353, 5.188], [1.431, 9.528, 0.614], [10.38, 4.121, 2.765], [7.048, 3.439, 1.27], [0.588, 6.92, 1.542], [3.115, 7.363, 6.278], [10.56, 9.559, 2.684], [3.186, 6.505, 3.023], [5.644, 7.694, 3.893], [1.519, 6.382, 8.531], [6.405, 0.942, 7.088], [8.72, 10.113, 0.851], [1.784, 9.279, 4.326], [6.994, 9.77, 9.266], [4.283, 0.578, 10.056], [5.932, 3.561, 7.586], [2.398, 0.583, 6.718]], "Si": [[2.081, 1.716, 7.829], [6.824, 8.566, 8.101], [4.411, 1.824, 4.174], [5.838, 4.335, 0.601]]}}, "structure_relaxed_by_dft": {"cubic_cell_side_angstrom": 10.662, "positions_angstrom": {"Hf": [[2.662, 9.358, 6.133], [5.599, 9.857, 0.09], [8.787, 0.404, 9.684], [1.365, 3.08, 2.583], [8.674, 6.066, 5.565], [10.481, 8.672, 4.578], [5.14, 9.733, 3.385], [4.151, 4.203, 6.822], [9.208, 3.147, 4.132], [4.056, 7.214, 1.474], [1.909, 10.202, 2.457], [0.34, 4.737, 7.447], [9.77, 6.063, 2.612], [0.277, 8.052, 8.191], [7.349, 0.059, 5.548], [3.476, 7.256, 8.723], [10.217, 8.69, 0.681], [1.0, 5.683, 10.563], [5.151, 7.252, 5.744], [7.678, 2.441, 7.491], [8.512, 3.554, 10.418]], "Mg": [[2.222, 6.041, 4.718], [6.573, 1.967, 2.487], [5.121, 2.099, 8.962], [8.834, 10.621, 2.788], [4.06, 1.793, 1.033], [7.276, 7.925, 2.842], [10.289, 1.037, 6.153], [4.238, 4.8, 3.288], [8.287, 6.542, 10.402], [6.659, 5.431, 8.221], [1.844, 2.992, 5.382], [0.955, 2.485, 10.366], [2.598, 10.151, 9.817]], "O": [[9.182, 0.99, 7.799], [7.456, 9.01, 6.67], [6.8, 5.113, 10.18], [3.842, 2.614, 5.444], [1.659, 3.987, 0.86], [9.703, 4.278, 5.904], [3.552, 9.135, 2.181], [4.574, 5.729, 8.06], [5.545, 0.469, 1.684], [0.419, 2.095, 4.296], [0.298, 6.607, 4.341], [4.554, 9.397, 5.355], [8.281, 4.979, 3.849], [2.243, 8.896, 8.288], [8.518, 4.132, 8.444], [0.841, 2.518, 7.058], [5.23, 8.235, 7.747], [5.874, 8.418, 1.496], [9.974, 6.585, 7.09], [9.343, 10.36, 4.964], [3.426, 0.616, 3.66], [8.425, 1.817, 2.93], [1.61, 1.095, 9.225], [2.403, 4.101, 3.804], [0.442, 4.105, 9.304], [10.194, 7.133, 9.911], [7.291, 1.916, 9.532], [2.953, 6.406, 10.59], [8.739, 7.545, 4.16], [8.32, 1.994, 5.607], [7.452, 7.265, 8.801], [5.827, 1.055, 4.339], [2.068, 4.716, 6.397], [6.876, 6.195, 6.332], [5.192, 5.425, 1.609], [7.183, 9.796, 3.608], [0.472, 9.051, 6.441], [3.339, 2.713, 8.073], [4.159, 8.552, 10.21], [9.472, 5.079, 0.626], [4.691, 2.824, 2.888], [8.625, 7.409, 1.51], [2.047, 1.411, 1.538], [9.738, 1.966, 10.624], [10.105, 9.521, 9.354], [4.791, 3.284, 10.612], [4.534, 5.353, 5.189], [1.425, 9.509, 0.611], [10.384, 4.118, 2.767], [7.045, 3.432, 1.272], [0.59, 6.919, 1.542], [3.115, 7.359, 6.292], [10.542, 9.545, 2.677], [3.177, 6.509, 3.021], [5.625, 7.674, 3.88], [1.51, 6.367, 8.521], [6.391, 0.952, 7.085], [8.692, 10.103, 0.849], [1.788, 9.262, 4.316], [6.982, 9.772, 9.249], [4.285, 0.578, 10.039], [5.935, 3.565, 7.569], [2.395, 0.583, 6.716]], "Si": [[2.074, 1.715, 7.828], [6.813, 8.562, 8.095], [4.394, 1.824, 4.173], [5.84, 4.331, 0.592]]}}, "run_times": ["melt and quench on the learned potential PET-MAD-S 1.6 (with VASP's single points, to correct its pressure), 6 runs (98 to 101 atoms): 6,036 to 9,902 s each on 4 vCPUs (AMD EPYC).", "r²SCAN+rVV10 relaxation in VASP, 6 runs (98 to 101 atoms): 266 to 395 s each on 16 vCPUs (AMD EPYC, Intel Xeon).", "r²SCAN response to a field in VASP, 4 runs (101 atoms): 746 to 2,400 s each on 16 vCPUs (AMD EPYC, Intel Xeon).", "r²SCAN+rVV10 force constants in VASP, 4 runs (101 atoms): 721 to 980 s each on 16 vCPUs (AMD EPYC).", "r²SCAN+rVV10 elastic constants in VASP, 6 runs (98 to 101 atoms): 674 to 1,117 s each on 16 vCPUs (AMD EPYC, Intel Xeon).", "HSE06 levels in VASP, 4 runs (101 atoms): 121 to 176 s each on 16 vCPUs (AMD EPYC, Intel Xeon).", "r²SCAN optical spectrum in VASP, 4 runs (101 atoms): 435 to 739 s each on 16 vCPUs (AMD EPYC, Intel Xeon)."]}